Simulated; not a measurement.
{"formula": "Sr2CoMoO6", "space_group": "P-1", "property": "magnetic ground state among collinear orders", "method": {"name": "r²SCAN+U (U = 2.3 eV on Co and 2.7 eV on Mo)", "program": "dft", "known_error": "On oxides and halides with a U in our tests, it told rightly whether a magnet has a net moment or is an antiferromagnet in 158 of 184, missed measured ordered moments by 0.3 μB on average, and gave an order to 10 of 11 that really have none. Its competing phases and elements may have used one too. Put on one zero, their energies agreed within 0.13 meV per atom in nine of ten, but about one magnetic run in fifty ended in another state."}, "notes": ["The moments are spins alone, and a site's is that within a sphere whose radius is about 0.4 of its atom's shortest bond.", "A label such as O3 counts that element's sites, in the structure's order.", "In our tests on oxides, the gap in r²SCAN with a U missed measured ones by 0.5 eV on average, and was about as often too wide as too narrow.", "With a U, an order of the d orbitals can distort a crystal far more than it really does."], "caution": "Some of these results are doubtful; see the notes after them.", "structure": {"cell": {"a": 5.573, "b": 5.582, "c": 5.591, "alpha": 119.51, "beta": 119.88, "gamma": 90.26}, "sites": [["Sr", "2i", 0.2522, 0.747, 0.4996], ["Co", "1a", 0, 0, 0], ["Mo", "1e", 0.5, 0.5, 0], ["O", "2i", 0.2219, 0.7017, 0.9925], ["O", "2i", 0.2752, 0.2067, 0.9616], ["O", "2i", 0.2832, 0.2809, 0.5206]], "relaxed_in": "r²SCAN+U (U = 2.3 eV on Co and 2.7 eV on Mo)", "starting_structure": "a calculated one from the Materials Project"}, "values": {"magnetic_order": "antiferromagnetic", "kind_of_order_is_decided_in_this_method": true, "net_moment_μB_per_formula_unit": 0.0, "site_moments_μB": {"Co": [2.61, -2.61], "O3": [0.03, -0.03], "O1": [0.03, -0.03]}, "list_of_orders": [{"order": "the ground state's order (spins opposed in 2/5 of the Co–Co pairs at 5.59 Å and all at 5.63 Å)", "energy_meV_per_magnetic_atom": -12.4}, {"order": "spins opposed in 3/5 of the Co–Co pairs at 5.59 Å and none at 5.63 Å", "energy_meV_per_magnetic_atom": -12.1}, {"order": "spins opposed in 4/5 of the Co–Co pairs at 5.59 Å and none at 5.63 Å", "energy_meV_per_magnetic_atom": -1.9}, {"order": "spins opposed in 3/5 of the Co–Co pairs at 5.59 Å and all at 5.63 Å", "energy_meV_per_magnetic_atom": -1.6}, {"order": "parallel spins", "energy_meV_per_magnetic_atom": 0}]}, "measured": ["The measured magnetic order of its Co atoms is antiferromagnetic, with k = (1/2, 0, 1/2), down to 10 K, by neutron powder diffraction, on a polycrystal, for the crystal whose published structure has space group I4/m (Ivanov et al., Materials Research Bulletin, 2005).", "A real order can be non-collinear, or repeat over a longer distance than any of the few arrangements that are calculated."], "ground_state": {"method": "r²SCAN+U", "program": "dft", "energy_above_hull_meV_per_atom": 0}, "notes_on_the_results": {"notes": ["By their coarse meshes of k-points, the list's energies can be several meV off.", "The crystal's relaxation began in space group I4/m with 10 atoms in the primitive cell, and didn't keep that symmetry.", "Spins are opposed in 2/5 of the Co–Co pairs at 5.59 Å and in all at 5.63 Å. The spins form alternating (010) layers, 4.6 Å apart.", "This is the lowest state found from nine collinear starts. The list's distances and energies, per Co, are from rougher runs with fewer k-points, on the structure relaxed from parallel spins. With the two compared states relaxed and with the full k-points, this state lies 12.4 meV per Co below parallel spins. The list leaves out the state without moments, which lies at +1961.", "The electrons with a U may settle in several states, and this is the lowest that a search found in this cell. The orbitals with a U have less symmetry than the starting structure, and the atoms were free to follow. A run that starts from free atoms' orbitals, with high parallel spins, ends instead in another insulating state. Before DFT's relaxation, which may have begun from a structure that a learned potential had relaxed, that lies 11 meV per atom above the lowest state that a search of the orbitals finds."]}}